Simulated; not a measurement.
{"formula": "LaIr2P", "space_group": "Cmcm", "property": "electric field gradients and quadrupole couplings", "method": {"name": "r²SCAN", "program": "dft", "known_error": "These runs use's own PAW data, which differ from the ground state's."}, "notes": ["The gradients are for atoms at rest. Vzz is the tensor's principal value of largest size. A coupling is the size of eQVzz/h, for the isotope's tabulated quadrupole moment Q (Stone, IAEA, INDC(NDS)-0833, 2021). A site's number counts its element's sites in the structure's order.", "Spin–orbit coupling is left out, which can move the gradients at and beside Ir. In our tests it moved some heavy elements' by next to nothing, and Bi's in Bi₂Se₃ by over half."], "caution": "Some of these results are doubtful; see the notes after them.", "structure": {"cell": {"a": 4.084, "b": 17.987, "c": 4.011}, "sites": [["La", "4c", 0, 0.1006, 0.25], ["Ir", "4c", 0, 0.4526, 0.25], ["Ir", "4c", 0, 0.7508, 0.25], ["P", "4c", 0, 0.3239, 0.25]], "relaxed_in": "r²SCAN", "starting_structure": "a guess, made by putting other elements into another crystal's structure, and relaxing or resizing it with learned potentials"}, "values": {"sites": {"La": {"Vzz_1e21_V_per_m2": -7.33, "asymmetry": 0.15, "isotope": "139La", "quadrupole_coupling_size_MHz": 36.5, "highest_NQR_line_MHz": 7.81}, "Ir1": {"Vzz_1e21_V_per_m2": 30.9, "asymmetry": 0.95, "Vzz_axis": "along a", "isotope": "191Ir", "quadrupole_coupling_size_MHz": 609, "highest_NQR_line_MHz": 347}, "Ir2": {"Vzz_1e21_V_per_m2": -8.29, "asymmetry": 0.05, "Vzz_axis": "along b", "isotope": "191Ir", "quadrupole_coupling_size_MHz": 164, "highest_NQR_line_MHz": 81.8}, "P": {"Vzz_1e21_V_per_m2": -3.03, "asymmetry": 0.26}}}, "ground_state": {"method": "r²SCAN", "program": "dft", "energy_above_hull_meV_per_atom": 28, "magnetic_order": "none"}, "notes_on_the_results": {"notes": ["By Löwdin's projections in the DFT code, Ir1's d orbitals hold 8.09 electrons, and dxy + dx²−y² − (dxz + dyz)/2 − dz² is −0.23, with z along the axis of Vzz; Ir2's d orbitals hold 8.05 electrons, and dxy + dx²−y² − (dxz + dyz)/2 − dz² is −0.18, with z along the axis of Vzz. These counts move charge from anions to cations, so they compare only between sites with like neighbours, and to about 0.03 electron. A positive imbalance makes Vzz more positive, but uneven p orbitals, which aren't counted, often outweigh it.", "The gradient at Ir1 and Ir2 is less sure than the known error says.", "At La and P, a coarser mesh of k-points may change the gradient by up to a quarter, or by 0.04 × 10²¹ V/m² where it is small.", "Where the asymmetry is near 1, Vzz's sign and axis say little.", "The remaining notes are on the crystal's structure and ground state.", "The crystal lies 28 meV per atom above another structure of this formula, one from our own calculations in space group P6_222."]}, "run_times": {"this_property": ["r²SCAN single point with electric field gradients (8 atoms, 2,700 k-points): 58 s on 4 vCPUs (Intel Xeon).", "r²SCAN single point with electric field gradients on a coarser k-mesh as a check (8 atoms, 1,404 k-points): 94 s on 4 vCPUs (Intel Xeon).", "r²SCAN single point (8 atoms, 576 k-points): 37 s on 4 vCPUs (AMD EPYC).", "Together these used 13 vCPU-minutes."]}}